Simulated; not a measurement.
{"formula": "Ta5Nb5W2", "space_group": "C2/m", "property": "optical response and colour of a metal", "method": {"name": "r²SCAN", "program": "dft", "known_error": "In our tests on 21 metals, its reflectance near 633 nm missed the measured one by 4 percentage points in the median, but by 19 to 28 in copper, TiN and AuAl₂, and in an earlier test by 38 in VN."}, "notes": ["The spectrum is that of independent particles, without local fields or spin–orbit coupling. The free electrons' damping isn't calculated, but taken as 0.1 eV. The transitions between bands are smeared by 0.1 eV, and their lifetimes, which would smooth peaks and dips, are left out.", "A reflectance is a flat surface's at normal incidence, and the colour is that of its mirror reflection in daylight. They and ε are means over polarisations. The film is free-standing and has that mean ε, and the sunlight is AM1.5G. The sphere is far smaller than the wavelength, and a value for a range is a mean over photon energy.", "The lowest plasmon is taken as the first energy at which ε₁ rises through zero with an ε₂ under 2, or under 5 if that zero is sharp. The strongest peak of energy loss can lie far higher. Over 8 eV ε₁ often grazes zero, so the plasmon can be many eV wide, and another zero could have counted. Its energy hasn't been tested against measurement."], "structure": {"cell": {"a": 9.842, "b": 4.637, "c": 9.813, "beta": 109.37}, "sites": [["Ta", "2a", 0, 0, 0], ["Ta", "4i", 0.162, 0, 0.5037], ["Ta", "4i", 0.2545, 0, 0.254], ["Nb", "2d", 0, 0.5, 0.5], ["Nb", "4i", 0.3276, 0, 0.9942], ["Nb", "4i", 0.4219, 0, 0.7507], ["W", "4i", 0.0821, 0, 0.751]], "relaxed_in": "r²SCAN", "starting_structure": "a calculated one from the Alexandria database"}, "values": {"unscreened_plasma_energy_of_free_electrons_eV": 5.53, "least_unscreened_plasma_energy_over_polarisations_eV": 5.08, "polarisation_of_plasmon_and_onset": "in the direction in which the crystal conducts best", "lowest_plasmon_eV": 22.5, "interband_onset_eV": null, "reflectance_percent": {"450 nm": 51, "550 nm": 51, "633 nm": 52, "650 nm": 52}, "permittivity_at_633_nm": {"ε1": -0.82, "ε2": 17}, "interband_ε2": {"0.5 eV": 122, "0.75 eV": 50, "1 eV": 20, "1.25 eV": 14, "1.5 eV": 13, "2 eV": 16, "3 eV": 19, "5 eV": 21}, "plasmonic_quality_−ε1/ε2_at_633_nm": 0.05, "colour_CIELAB": {"L*": 77, "a*": 1, "b*": 0, "C*": 1}, "sunlight_absorbed_by_an_opaque_piece_percent": 33, "daylight_through_a_10_nm_film_percent": 25, "width_of_hyperbolic_range_eV": 0.0, "absorption_of_a_small_sphere_in_water_um2_per_um3": {"400 to 700 nm": 13, "700 to 1350 nm": 5.0}, "mean_interband_ε2_from_800_to_2500_nm": 35}, "ground_state": {"method": "r²SCAN", "program": "dft", "energy_above_hull_meV_per_atom": 8, "magnetic_order": "none"}, "notes_on_the_results": {"notes": ["The free electrons' plasma energy is 5.53 eV (5.8 along b, 5.7 perpendicular to the ab plane and 5.1 along a). The plasmon is given for light polarised in the direction in which the crystal conducts best. That polarisation's ε₁ first rises through zero at 2.00 eV, but with an ε₂ of 17 that is too damped to count as a plasmon. The lowest zero that is sharp, or has little loss, is the plasmon at 22.50 eV.", "Up to 8 eV, the mean ε₂ of the transitions between bands has local peaks of 19 at 3.0 eV and 21 at 5.2 eV. For light polarised in the direction in which the crystal conducts best, the ε₂ of the transitions between bands is already over 1 at 0.3 eV, the lowest energy that is looked at, so no onset is given. A clear window, in which it stays under 1 just above the plasmon, is looked for only where the plasmon lies under 5 eV.", "The absorption of a small sphere of it in water has no strong, clear peak between 0.5 and 5 eV. The sphere's plasmon needs ε₁ near −3.5 and a small ε₂.", "From 2.00 eV to 2.09 eV, ε₁ is negative for one polarisation and positive for another, and that is the widest of several such stretches. But to count as hyperbolic it has to be larger in size than ε₂ in both, and no such range is 0.05 eV wide. Within that stretch it comes nearest at 2.05 eV, where ε is −0.40 + 17i at 5° from a and 0.44 + 17i along b."]}, "run_times": {"this_property": ["r²SCAN single point with independent-particle optics (12 atoms, 288 k-points, 144-point k-mesh for the optics, 204 bands, k·p interpolation between the k-points): 64 s on 16 vCPUs (AMD EPYC)."]}}